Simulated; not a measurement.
{"formula": "CoFeCrO4", "space_group": "Imma", "property": "phonon spectrum", "method": {"name": "harmonic phonons by finite displacements in r²SCAN+U", "program": "The DFT code for the forces and phonopy 4.13 for the interpolation, with our own scripts for the force constants and sums", "known_error": "In our tests of r²SCAN on magnetic insulators, mostly with a U, the highest optical frequency at Γ, without any longitudinal shift, was typically 1% from the measured one and at worst 35% (17 crystals), and the entropy, which lacks the spins' part, up to 22% too low (4)."}, "notes": ["The force constants are from frozen waves at 5 distinct wavevectors, on a superlattice that is at least 11 Å across.", "The LO–TO splitting is from Born charges and ε∞ found by perturbation theory with PBEsol+U, on the crystal as relaxed in PBEsol+U, with a U of 3.32 eV on Co, 2.8 eV on Cr and 3.5 eV on Fe, so the longitudinal modes and the highest frequency are less sure than the rest.", "The sums over the modes are given whether or not the crystal survives to each temperature, and leave out anharmonicity, thermal expansion and the spins' part.", "The forces are those of its calculated ferrimagnetic order at 0 K.", "An instability between the calculated wavevectors could be missed, as could a weak one to a uniform strain.", "The Debye temperature is that of a Debye spectrum with the same mean frequency, and can lie far from the usual one, which rests on the sound waves.", "The dispersion's lines are in the reciprocal axes of the conventional cell, and run from Γ up to the wave that doubles the primitive cell. A point with * is interpolated, which is least sure for the lowest branches, and can make a real mode imaginary. At ζ = 0 the longitudinal modes have their shift for that direction.", "Wavevectors q are in the reciprocal axes of the conventional cell.", "The remaining notes are on the crystal's structure and ground state.", "In our tests on oxides, the gap in r²SCAN with a U missed measured ones by 0.5 eV on average, and was about as often too wide as too narrow.", "r²SCAN+U can choose the wrong magnetic order, or give one to a crystal that really has none."], "caution": "The crystal's structure or ground state is in some doubt; see the notes after the results.", "structure": {"cell": {"a": 5.852, "b": 5.922, "c": 8.415}, "sites": [["Co", "4c", 0.25, 0.25, 0.25], ["Fe", "4e", 0, 0.25, 0.6331], ["Cr", "4a", 0, 0, 0], ["O", "8h", 0, 0.0067, 0.2355], ["O", "8i", 0.23, 0.25, -0.0006]], "relaxed_in": "r²SCAN+U (U = 2.3 eV on Co, 2.5 eV on Fe and 1 eV on Cr)", "starting_structure": "a calculated one from the Materials Project"}, "values": {"has_imaginary_modes": false, "highest_frequency_cm-1": 701, "optical_frequencies_at_gamma_cm-1": [150, 173, 189, 194, 208, 210, 211, 216, 220, 234, 268, 292, 305, 343, 353, 355, 359, 360, 382, 414, 417, 419, 424, 424, 446, 447, 471, 475, 481, 500, 506, 541, 562, 563, 593, 596, 617, 670, 699], "frequencies_at_zone_boundary_cm-1": {"q = (1/2, 0, 1/2)": [100, 104, 134, 134, 181, 186, 200, 202, 212, 235, 249, 252, 253, 259, 272, 322, 322, 340, 356, 364, 384, 387, 403, 405, 411, 425, 431, 436, 463, 463, 468, 497, 500, 508, 545, 581, 581, 599, 623, 633, 695, 697], "q = (0, 1/2, 1/2)": [107, 115, 134, 134, 153, 182, 184, 201, 210, 225, 243, 270, 280, 282, 298, 314, 324, 324, 346, 355, 358, 358, 399, 403, 417, 419, 432, 450, 462, 467, 478, 491, 496, 542, 547, 547, 582, 584, 642, 654, 690, 691], "q = (0, 0, 1)": [121, 132, 137, 147, 191, 191, 198, 200, 212, 226, 243, 247, 263, 270, 291, 307, 310, 315, 343, 359, 383, 394, 410, 411, 424, 424, 431, 433, 435, 439, 494, 498, 509, 521, 536, 547, 569, 628, 630, 656, 669, 694], "q = (1/2, 1/2, 0)": [131, 131, 148, 148, 189, 189, 204, 204, 213, 213, 248, 248, 269, 269, 308, 308, 324, 324, 338, 338, 393, 393, 406, 406, 427, 427, 437, 437, 440, 440, 494, 494, 509, 509, 563, 563, 579, 579, 660, 660, 672, 672]}, "dispersion_cm-1": {"(ζ, 0, 0)": {"ζ = 0": [0, 0, 0, 151, 173, 191, 194, 208, 210, 211, 216, 220, 234, 268, 292, 305, 353, 353, 355, 359, 360, 397, 414, 417, 419, 424, 440, 446, 447, 471, 475, 481, 500, 506, 562, 563, 593, 596, 617, 649, 670, 699], "ζ = 1/2*": [93, 108, 142, 167, 175, 186, 189, 207, 213, 222, 228, 232, 240, 297, 311, 312, 316, 328, 357, 363, 363, 400, 407, 414, 415, 426, 429, 436, 460, 464, 465, 496, 504, 508, 549, 575, 582, 596, 622, 664, 665, 698], "ζ = 1": [121, 132, 137, 147, 191, 191, 198, 200, 212, 226, 243, 247, 263, 270, 291, 307, 310, 315, 343, 359, 383, 394, 410, 411, 424, 424, 431, 433, 435, 439, 494, 498, 509, 521, 536, 547, 569, 628, 630, 656, 669, 694]}, "(0, ζ, 0)": {"ζ = 0": [0, 0, 0, 150, 173, 189, 194, 209, 210, 211, 216, 220, 234, 268, 292, 305, 343, 355, 356, 359, 360, 382, 414, 417, 419, 424, 425, 447, 471, 475, 481, 496, 500, 506, 541, 562, 563, 596, 617, 670, 671, 699], "ζ = 1/2*": [96, 115, 151, 157, 159, 184, 189, 192, 201, 217, 231, 251, 295, 298, 304, 308, 315, 329, 341, 345, 364, 371, 381, 406, 421, 427, 440, 443, 449, 461, 481, 505, 512, 535, 544, 549, 580, 581, 656, 659, 672, 689], "ζ = 1": [121, 132, 137, 147, 191, 191, 198, 200, 212, 226, 243, 247, 263, 270, 291, 307, 310, 315, 343, 359, 383, 394, 410, 411, 424, 424, 431, 433, 435, 439, 494, 498, 509, 521, 536, 547, 569, 628, 630, 656, 669, 694]}, "(0, 0, ζ)": {"ζ = 0": [0, 0, 0, 150, 173, 189, 194, 208, 211, 213, 216, 220, 234, 268, 292, 305, 343, 353, 355, 360, 366, 382, 417, 418, 419, 424, 424, 446, 463, 471, 475, 494, 500, 506, 541, 562, 593, 596, 617, 631, 694, 699], "ζ = 1/2*": [79, 80, 141, 144, 174, 185, 185, 201, 206, 211, 225, 233, 258, 262, 302, 323, 331, 334, 344, 367, 371, 383, 401, 417, 420, 420, 427, 437, 457, 459, 483, 493, 503, 514, 539, 556, 583, 615, 625, 630, 689, 701], "ζ = 1": [121, 132, 137, 147, 191, 191, 198, 200, 212, 226, 243, 247, 263, 270, 291, 307, 310, 315, 343, 359, 383, 394, 410, 411, 424, 424, 431, 433, 435, 439, 494, 498, 509, 521, 536, 547, 569, 628, 630, 656, 669, 694]}}, "density_of_states": {"bin_width_cm-1": 40, "percent_of_modes": [0, 1, 2, 6, 9, 8, 5, 7, 8, 7, 12, 7, 8, 4, 6, 2, 5, 3]}, "mean_frequency_cm-1": 376, "mean_frequency_by_element_cm-1": {"Co": 228, "Fe": 267, "Cr": 313, "O": 457}, "debye_temperature_of_the_mean_frequency_K": 722, "widest_gap_cm-1": 0, "zero_point_energy_meV_per_atom": 70.0, "vibrational_free_energy_meV_per_atom": {"50 K": 70, "100 K": 69, "200 K": 63, "298 K": 49, "600 K": -27, "1000 K": -184}, "vibrational_entropy_J_per_K_mol_atoms": {"50 K": 0.5, "100 K": 2.8, "200 K": 9.8, "298 K": 16.4, "600 K": 31.3, "1000 K": 43.4}, "isochoric_heat_capacity_J_per_K_mol_atoms": {"50 K": 1.5, "100 K": 6.0, "200 K": 14.3, "298 K": 18.7, "600 K": 23.1, "1000 K": 24.2}, "isochoric_specific_heat_at_298_K_J_per_g_K": 0.569, "mean_on_site_force_constant_N_per_m": {"Co": 212, "Fe": 294, "Cr": 347, "O": 215}, "rms_displacement_along_one_axis_at_298_K_Å": {"Co": 0.066, "Fe": 0.062, "Cr": 0.057, "O": 0.07}, "rms_displacement_along_one_axis_at_0_K_Å": {"Co": 0.039, "Fe": 0.038, "Cr": 0.036, "O": 0.052}, "rms_displacement_by_axis_at_298_K_Å": {"Co": {"a": 0.065, "b": 0.066, "c": 0.067}, "Fe": {"a": 0.062, "b": 0.063, "c": 0.062}, "Cr": {"a": 0.059, "b": 0.055, "c": 0.058}, "O": {"a": 0.071, "b": 0.069, "c": 0.071}}}, "ground_state": {"method": "r²SCAN+U", "program": "dft", "energy_above_hull_meV_per_atom": 15, "magnetic_order": "ferrimagnetic"}, "notes_on_the_results": {"notes": ["The optical frequencies at Γ are without the shift of the longitudinal modes, which takes none above the highest.", "The zone's boundary is listed only where a wave doubles the cell. The softest mode there has 28% of its kinetic energy on Cr, 28% on O, 25% on Co and 19% on Fe, and moves the atoms mostly along b. Co moves furthest.", "The spectrum has no gap wider than 6 cm⁻¹.", "The remaining notes are on the crystal's structure and ground state.", "Another structure of this formula, one from OQMD in space group P4_122, lies 7 meV per atom below the crystal."]}, "run_times": {"this_property": ["r²SCAN+U single point (14 atoms, 6×6×6 k-mesh, spin-polarised): 38 s on 4 vCPUs (AMD EPYC).", "r²SCAN+U single point, 64 runs (spin-polarised): from 39 s (14 atoms, 6×6×6 k-mesh) to 3.2 min (28 atoms, 108 k-points) on 16 vCPUs (AMD EPYC), summing to 1.7 h.", "PBEsol+U single point, 5 runs (14 atoms, spin-polarised): from 8 s (48 k-points, light settings) to 25 s (300 k-points) on 4 vCPUs (AMD EPYC), summing to 62 s.", "PBEsol+U search for the lowest filling of the orbitals, 2 runs (14 atoms, 16 k-points, spin-polarised, light settings): 6 to 38 s each on 4 vCPUs (AMD EPYC).", "PBEsol+U relaxation (14 atoms, 4×4×4 k-mesh, spin-polarised, 6 steps): 19 s on 4 vCPUs (AMD EPYC).", "PBEsol+U single point with band energies (14 atoms, 300 k-points, bands at 93 k-points, spin-polarised): 13 s on 16 vCPUs (AMD EPYC).", "PBEsol+U single point with band energies, 2 runs (14 atoms, 300 k-points, spin-polarised): 22 s (bands at 15 k-points) and 26 s (bands at 32 k-points) on 4 vCPUs (AMD EPYC).", "PBEsol+U DFPT permittivity and Born charges with their ground state (14 atoms, 144 k-points, further k-points of its own for the field's response, spin-polarised): 1.7 min on 16 vCPUs (AMD EPYC).", "phonopy, phonon spectrum and thermal properties from given force constants (14 atoms): 5 s on 4 vCPUs (AMD EPYC).", "phonopy, phonon density of states from given force constants (14 atoms): 3 s on 4 vCPUs (AMD EPYC).", "phonopy, phonon dispersion from given force constants (14 atoms): 2 s on 4 vCPUs (AMD EPYC).", "Together these used 28 vCPU-hours."]}}